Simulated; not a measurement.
{"formula": "AgFe(SO4)2", "space_group": "C2/m", "property": "magnetic ground state among collinear orders", "method": {"name": "r²SCAN+U (U = 2.5 eV on Fe)", "program": "dft", "known_error": "On oxides and halides with a U in our tests, it told rightly whether a magnet has a net moment or is an antiferromagnet in 158 of 184, missed measured ordered moments by 0.3 μB on average, and gave an order to 10 of 11 that really have none. Its competing phases and elements may have used one too. Put on one zero, their energies agreed within 0.13 meV per atom in nine of ten, but about one magnetic run in fifty ended in another state."}, "notes": ["The moments are spins alone, and a site's is that within a sphere whose radius is about 0.4 of its atom's shortest bond.", "A label such as O1 counts that element's sites, in the structure's order.", "In our tests on oxides, the gap in r²SCAN with a U missed measured ones by 0.5 eV on average, and was about as often too wide as too narrow."], "caution": "Some of these results are doubtful; see the notes after them.", "structure": {"cell": {"a": 8.086, "b": 5.21, "c": 7.273, "beta": 90.46}, "sites": [["Ag", "2a", 0, 0, 0], ["Fe", "2c", 0, 0, 0.5], ["S", "4i", 0.3564, 0, 0.7182], ["O", "4i", 0.2369, 0, 0.563], ["O", "4i", 0.2809, 0, 0.8975], ["O", "8j", 0.0358, 0.2681, 0.302]], "relaxed_in": "r²SCAN+U (U = 2.5 eV on Fe)", "starting_structure": "a calculated one from the Materials Project"}, "values": {"magnetic_order": "antiferromagnetic", "kind_of_order_is_decided_in_this_method": true, "net_moment_μB_per_formula_unit": 0.0, "site_moments_μB": {"Fe": [4.03, -4.03], "O1": [0.07, -0.07], "O3": [0.06, -0.06]}, "list_of_orders": [{"order": "the ground state's order (spins opposed in half of the Fe–Fe pairs at 4.81 Å and none at 7.27 Å)", "energy_meV_per_magnetic_atom": -11.4}, {"order": "spins opposed in half of the Fe–Fe pairs at 4.81 Å and all at 7.27 Å", "energy_meV_per_magnetic_atom": -11.4}, {"order": "spins opposed in all of the Fe–Fe pairs at 4.81 Å and none at 7.27 Å", "energy_meV_per_magnetic_atom": -7.0}, {"order": "spins opposed in all of the Fe–Fe pairs at 4.81 Å and all at 7.27 Å", "energy_meV_per_magnetic_atom": -6.8}, {"order": "parallel spins", "energy_meV_per_magnetic_atom": 0}]}, "ground_state": {"method": "r²SCAN+U", "program": "dft", "energy_above_hull_meV_per_atom": 1}, "notes_on_the_results": {"notes": ["By their coarse meshes of k-points, the list's energies can be several meV off.", "Spins are opposed in half of the Fe–Fe pairs at 4.81 Å and in all at 5.21 Å. The spins form alternating (110) layers, 4.4 Å apart.", "This is the lowest state found from seven collinear starts. The list's distances and energies, per Fe, are from rougher runs with fewer k-points, on the structure relaxed from parallel spins. With the full k-points, and relaxed only where that promised a gain, this state lies 11.3 meV per Fe below parallel spins. Relaxing this order promised next to no gain, so its structure is the one to which the parallel start relaxed. The list leaves out further states, from −0.2 up."]}}